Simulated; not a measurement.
{"formula": "CaSiO3", "space_group": "P2_1/c", "property": "point defect", "of": {"defect": "interstitial Ca"}, "method": {"name": "HSE06 supercell at one k-point, with the atoms held where r²SCAN left them after a search in PBEsol, and corrected for its size", "program": "VASP 6.6.1, with our DFT code for the band gap and the permittivities, and pydefect 0.10.1 for the correction", "known_error": "This sort of defect wasn't checked systematically, but donors' levels deeper than 0.1 eV were 0.3 eV from measured ones on average, and anion vacancies' 0.5 eV."}, "notes": ["Charges from +2 to 0 were calculated, in a supercell of 120 atoms whose images lie 10.2 Å apart. There, at one mean-value k-point, away from Γ, VASP relaxed eight defect structures with PBEsol, and then, with r²SCAN, the best at each charge that the defect held. A relaxation stops, often at its first step in the second functional, once it is predicted to gain under 4 meV more in the first or 8 meV in the second, and that gain is counted. One that runs out of steps may have up to 50 meV left. The size correction (after Kumagai and Oba) uses a static permittivity of 6.8 to 7.3 by axis.", "Only its likeliest places were calculated, so a lower one may have been missed. Only the nearest neighbours are listed, so longer bonds may be left out.", "The remaining notes are on the crystal's structure and ground state.", "The gap in r²SCAN is typically 20 to 30% too narrow, by our tests."], "caution": "Some of these results are doubtful; see the notes after them.", "values": {"host_band_gap_eV": 6.71, "stable_charges": [2, 1, 0], "further_charges_may_be_stable": true, "transition_levels": [{"charges": "+2/+1", "above_valence_band_eV": 5.9, "below_conduction_band_eV": 0.81}, {"charges": "+1/0", "above_valence_band_eV": 6.12, "below_conduction_band_eV": 0.58}]}, "structure": {"cell": {"a": 7.075, "b": 7.32, "c": 15.417, "beta": 95.51}, "sites": [["Ca", "4e", 0.0289, 0.1246, 0.2527], ["Ca", "4e", 0.2601, 0.6266, 0.5998], ["Ca", "4e", 0.2632, 0.1218, 0.602], ["Si", "4e", 0.2306, 0.1584, 0.9075], ["Si", "4e", 0.2306, 0.5924, 0.9076], ["Si", "4e", 0.4434, 0.6238, 0.3015], ["O", "4e", 0.0346, 0.6392, 0.8494], ["O", "4e", 0.0358, 0.1124, 0.8479], ["O", "4e", 0.2337, 0.1223, 0.0092], ["O", "4e", 0.2369, 0.6278, 0.0099], ["O", "4e", 0.2725, 0.1242, 0.39], ["O", "4e", 0.2997, 0.6238, 0.2144], ["O", "4e", 0.3299, 0.1253, 0.201], ["O", "4e", 0.4063, 0.6967, 0.8644], ["O", "4e", 0.4076, 0.0556, 0.8642]], "relaxed_in": "r²SCAN", "starting_structure": "a measured one from the Crystallography Open Database"}, "ground_state": {"method": "r²SCAN", "program": "our DFT code", "energy_above_hull_meV_per_atom": 0, "magnetic_order": "none"}, "notes_on_the_results": {"notes": ["VASP then ran HSE06 on three of the defect's structures and on the perfect cell, with the atoms held. Those are the states that were stable in r²SCAN or might become so, and the hybrid hasn't tested any other charge. The valence-band top is the perfect cell's highest level, moved by r²SCAN's step from its k-point to the true top, and the gap of 6.7 eV is HSE06's by our DFT code.", "As the Fermi level rises through the gap, the defect's charge goes from +2 to +1, then 0. (+2/+1) lies 5.90 eV above the valence-band top and 0.81 eV below the conduction-band bottom. (+1/0) lies 6.12 eV above the valence-band top and 0.58 eV below the conduction-band bottom. No negative state was found to be stable in the gap.", "Counting from the valence-band top, the study from r²SCAN's energies, in the same gap, has (+2/+1) at 5.77 eV; (+1/0) at 6.03 eV.", "At a charge of +2, it has 6 O at 2.19 to 2.51 Å. At a charge of +1, with one unpaired electron and 40% of the atoms' spin on two Ca, it has 6 O at 2.22 to 2.57 Å. At a charge of 0, it has 6 O at 2.21 to 2.51 Å, and one O atom has moved 0.9 Å away from it.", "No run was made at a negative charge, since the search stops where PBEsol shows no level of the defect's own for more electrons, so such a state isn't ruled out.", "The charge +1 is stable by only 0.11 eV, which is within this method's error, so it may not be stable at all. HSE06 often makes so wide a gap too narrow, by a few tenths of an eV or, in the widest, by over 2 eV, so levels may lie further from one edge or both than is given, and one just inside the true gap may be missed."]}, "run_times": {"this_property": ["Our DFT code, r²SCAN single point (60 atoms, 18 k-points): 12 s on 16 vCPUs (AMD EPYC).", "Our DFT code, HSE06 single point with band energies (60 atoms, 8 k-points, bands at 1 k-point): 2.9 min on 32 vCPUs (AMD EPYC).", "Our DFT code, r²SCAN single point with band energies (60 atoms, 24 k-points, bands at 4 k-points): 21 s on 16 vCPUs (AMD EPYC).", "Our DFT code, r²SCAN DFPT Γ-point phonons, permittivity and Born charges with their ground state (60 atoms, 18 k-points, further k-points of its own for the field's response): 5.3 min on 16 vCPUs (AMD EPYC).", "pydefect, finite-size charge corrections, 9 runs: 2 to 3 s each on 4 vCPUs (AMD EPYC), summing to 25 s.", "Its runs, timed or not, include those on the perfect crystal, and the semilocal search for the defect's structures."]}}